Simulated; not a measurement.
{"formula": "Co3Al2Si", "space_group": "P4/mmm", "property": "surface energy and work function", "of": {"face": "(0 0 1)", "termination": "half a plane of Si, with Co at 1.30 Å beneath it as cut"}, "method": {"name": "r²SCAN on a slab", "program": "dft", "known_error": "In our r²SCAN tests on four faces of Fe and Ni, work functions were 0.25 to 1.0 eV too low, and Fe's mean surface energy matched measurement; other magnets' are untested."}, "notes": ["The slab was started in the crystal's magnetic order, and no other was tried at the face.", "The surface stress is rough: in our test on one face of a metal, it went from 0.8 to 1.9 N/m with the mesh and the thickness.", "The moments are sizes, for each element's outermost atoms, however deep those lie. Each is within a sphere whose radius is about 0.4 of its atom's shortest bond, so a change in that bond at the face changes the value by that alone.", "The cut leaves half of one plane on each side, and a face that ends in a whole plane can have very different values.", "The cut breaks 51.3 Co–Si (2.36 Å), 12.8 Al–Si (2.82 Å) and 12.8 Co–Co (2.60 Å) bonds per nm², for the two new faces together.", "The slab is bare and stoichiometric. A learned potential (PET-OMat) chose its cut and starting positions, from which r²SCAN relaxed it. A reconstruction may have been missed, and no other thickness was tried.", "The remaining notes are on the crystal's structure and ground state.", "r²SCAN puts the magnetic metals Cr, Fe and Co too low in energy beside many of their compounds, so one that has been made can seem unstable, most of all where that element is among its competing phases.", "r²SCAN can give a metal moments that are too large, or that the real one lacks, and can choose the wrong order."], "values": {"surface_energy_J_per_m2": 2.59, "work_function_eV": 4.68, "tensile_surface_stress_averaged_over_directions_N_per_m": 2.0, "outer_atoms_move_out_from_slab_middle_A": {"Si": -0.29}, "moment_within_spheres_of_topmost_atoms_μB": {"Co": 0.03}, "their_moment_within_spheres_in_the_crystal_μB": {"Co": 0.69}}, "structure": {"cell": {"a": 2.793, "c": 8.479}, "sites": [["Co", "1a", 0, 0, 0], ["Co", "2g", 0, 0, 0.3467], ["Al", "2h", 0.5, 0.5, 0.1679], ["Si", "1d", 0.5, 0.5, 0.5]], "relaxed_in": "r²SCAN", "starting_structure": "a calculated one from the Alexandria database", "slab": {"atoms": 24, "thickness_A": 17.0, "surface_cell": {"a": 3.95, "b": 3.95, "gamma": 90.0}}}, "ground_state": {"method": "r²SCAN", "program": "dft", "energy_above_hull_meV_per_atom": 10, "magnetic_order": "ferromagnetic"}, "notes_on_the_results": {"notes": ["Another cut of this face gives 2.59 J/m², as the mean of its two sides."]}, "run_times": {"this_property": ["The learned potential PET-OMat, first guess at the structure, which DFT may not use (6 atoms): 12 s on 4 vCPUs (AMD EPYC).", "The learned potential PET-OMat, screening and relaxations of candidate slabs, 3 runs (at most 96 atoms): from 30 s (1 face) to 1.7 min (14 faces) on 16 vCPUs, summing to 3.0 min.", "r²SCAN relaxation in a fixed cell (36 atoms, 52 k-points, spin-polarised, cell with vacuum, 6 steps): 6 s on one H100 GPU.", "r²SCAN single point (36 atoms, 100 k-points, spin-polarised, cell with vacuum): 2.0 min on 16 vCPUs (AMD EPYC).", "r²SCAN single point (6 atoms, 3,300 k-points, spin-polarised): 90 s on 4 vCPUs (Intel Xeon Platinum 8259CL).", "r²SCAN relaxation in a fixed cell, 3 runs (spin-polarised, cell with vacuum): from 20 s (12 atoms, 169 k-points, 5 steps) to 1.9 min (48 atoms, 35 k-points, 6 steps) on 16 vCPUs (AMD EPYC), summing to 2.9 min.", "r²SCAN single point, 6 runs (spin-polarised): from 12 s (6 atoms, 3,200 k-points) to 98 s (48 atoms, 70 k-points, cell with vacuum) on 16 vCPUs (AMD EPYC), summing to 3.7 min.", "Together these used 3.2 vCPU-hours and 6 s of an H100.", "These runs were for 4 cuts of its faces together."]}}